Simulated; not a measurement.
{"formula": "Ca2LaBi5", "space_group": "I4/mmm", "property": "optical response and colour of a metal", "method": {"name": "r²SCAN+rVV10", "program": "dft", "known_error": "In our tests on 21 metals, its reflectance near 633 nm missed the measured one by 4 percentage points in the median, but by 19 to 28 in copper, TiN and AuAl₂, and in an earlier test by 38 in VN."}, "notes": ["The spectrum is that of independent particles, without local fields or spin–orbit coupling. The free electrons' damping isn't calculated, but taken as 0.1 eV. The transitions between bands are smeared by 0.1 eV, and their lifetimes, which would smooth peaks and dips, are left out.", "A reflectance is a flat surface's at normal incidence, and the colour is that of its mirror reflection in daylight. They and ε are means over polarisations. The film is free-standing and has that mean ε, and the sunlight is AM1.5G. The sphere is far smaller than the wavelength, and a value for a range is a mean over photon energy. The dip is the lowest clear local minimum from 390 to 750 nm, and its place is only rough.", "r²SCAN+rVV10 misplaces the f levels of La, so the transitions from or to them are unreliable.", "The lowest plasmon is taken as the first energy at which ε₁ rises through zero with an ε₂ under 2, or under 5 if that zero is sharp. The strongest peak of energy loss can lie far higher. Over 8 eV ε₁ often grazes zero, so the plasmon can be many eV wide, and another zero could have counted. Its energy hasn't been tested against measurement."], "values": {"unscreened_plasma_energy_of_free_electrons_eV": 4.84, "least_unscreened_plasma_energy_over_polarisations_eV": 4.28, "polarisation_of_plasmon_and_onset": "along c", "lowest_plasmon_eV": 12.07, "interband_onset_eV": null, "reflectance_percent": {"450 nm": 49, "550 nm": 50, "633 nm": 57, "650 nm": 59}, "permittivity_at_633_nm": {"ε1": -4.7, "ε2": 16}, "dip_in_reflectance": {"wavelength_nm": 510, "reflectance_percent": 48}, "interband_ε2": {"0.5 eV": 54, "0.75 eV": 42, "1 eV": 18, "1.25 eV": 15, "1.5 eV": 24, "2 eV": 16, "3 eV": 15, "5 eV": 6.3}, "plasmonic_quality_−ε1/ε2_at_633_nm": 0.29, "colour_CIELAB": {"L*": 77, "a*": 5, "b*": 2, "C*": 5}, "sunlight_absorbed_by_an_opaque_piece_percent": 41, "daylight_through_a_10_nm_film_percent": 30, "width_of_hyperbolic_range_eV": 0.0, "absorption_of_a_small_sphere_in_water_um2_per_um3": {"400 to 700 nm": 16, "700 to 1350 nm": 6.1}, "mean_interband_ε2_from_800_to_2500_nm": 28}, "structure": {"cell": {"a": 8.342, "c": 7.073}, "sites": [["Ca", "4c", 0, 0.5, 0], ["La", "2a", 0, 0, 0], ["Bi", "2b", 0, 0, 0.5], ["Bi", "8f", 0.25, 0.25, 0.25]], "relaxed_in": "r²SCAN+rVV10", "starting_structure": "a calculated one from the Alexandria database"}, "ground_state": {"method": "r²SCAN+rVV10", "program": "dft", "energy_above_hull_meV_per_atom": 77, "magnetic_order": "none"}, "notes_on_the_results": {"notes": ["The free electrons' plasma energy is 4.84 eV (4.3 across c and 5.8 along c). The plasmon is given for light polarised along c, where the crystal conducts best. That polarisation's ε₁ first rises through zero at 1.46 eV, but with an ε₂ of 22 that is too damped to count as a plasmon. The lowest zero that is sharp, or has little loss, is the plasmon at 12.07 eV.", "Up to 8 eV, the mean ε₂ of the transitions between bands has a local peak of 26 at 1.6 eV. For light polarised along c, the ε₂ of the transitions between bands is already over 1 at 0.3 eV, the lowest energy that is looked at, so no onset is given. A clear window, in which it stays under 1 just above the plasmon, is looked for only where the plasmon lies under 5 eV.", "At 633 nm, by axis, ε is −2.4 + 17i across c and −9.5 + 15i along c. Depending on the polarisation, it reflects 54% across c and 64% along c, a contrast of 10 points.", "The absorption of a small sphere of it in water has no strong, clear peak between 0.5 and 5 eV, but rises to 84 μm² per μm³ by 5 eV. The sphere's plasmon needs ε₁ near −3.5 and a small ε₂.", "From 2.26 eV to 2.93 eV, ε₁ is negative for one polarisation and positive for another, and that is the widest of several such stretches. But to count as hyperbolic it has to be larger in size than ε₂ in both, and no such range is 0.05 eV wide. Within that stretch it comes nearest at 2.44 eV, where ε is 1.9 + 14i across c and −3.3 + 14i along c."]}, "run_times": {"this_property": ["r²SCAN+rVV10 single point with independent-particle optics (8 atoms, 256 k-points, 144 bands, k·p interpolation between the k-points): 96 s on 4 vCPUs (AMD EPYC)."]}}